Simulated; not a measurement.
{"formula": "EuOsGeSi", "space_group": "P2_1/m", "property": "magnetic ground state among collinear orders", "method": {"name": "r²SCAN", "program": "dft", "known_error": "On compounds whose moments are Eu's in our tests, it told rightly whether a magnet has a net moment or is an antiferromagnet in 40 of 65, gave a net moment to 25 of the 51 antiferromagnets, and gave moments to all 6 that have no magnetic order. Its competing phases and elements may have used any of our builds. Put on one zero, their energies agreed within 0.13 meV per atom in nine of ten, but about one magnetic run in fifty ended in another state."}, "notes": ["The moments are spins alone, and a site's is that within a sphere whose radius is about 0.4 of its atom's shortest bond.", "The values with spin–orbit coupling rest on a further run, with no atom moved and the spins started along c. All the others leave it out.", "r²SCAN puts Eu's filled 4f levels too high, which narrows the gap of a compound of divalent Eu or closes it, and its volume can be 5% too small. It also binds trivalent Eu too weakly, by about 0.6 eV for each Eu atom beyond its usual error, in our test against measurement.", "r²SCAN can choose the wrong magnetic order in a metal."], "caution": "Some of these results are doubtful; see the notes after them.", "values": {"magnetic_order": "antiferromagnetic", "kind_of_order_is_decided_in_this_method": true, "net_moment_μB_per_formula_unit": 0.0, "site_moments_μB": {"Eu": [6.68, -6.68]}, "with_spin_orbit": {"sizes_of_spin_moments_μB": {"Eu": 6.63}}, "without_it_on_the_same_k_points": {"sizes_of_spin_moments_μB": {"Eu": 6.67}}, "list_of_orders": [{"order": "the ground state's order (spins opposed in all of the Eu–Eu pairs at 3.89 Å, all at 4.53 Å and none at 5.64 Å)", "energy_meV_per_magnetic_atom": -18.9}, {"order": "spins opposed in half of the Eu–Eu pairs at 3.89 Å, none at 4.53 Å and half at 5.64 Å", "energy_meV_per_magnetic_atom": -17.1}, {"order": "spins opposed in all of the Eu–Eu pairs at 3.89 Å, all at 4.53 Å and all at 5.64 Å", "energy_meV_per_magnetic_atom": -15.3}, {"order": "spins opposed in none of the Eu–Eu pairs at 3.89 Å, all at 4.53 Å and none at 5.64 Å", "energy_meV_per_magnetic_atom": -14.5}, {"order": "parallel spins", "energy_meV_per_magnetic_atom": 0}]}, "structure": {"cell": {"a": 4.532, "b": 4.14, "c": 8.389, "beta": 102.05}, "sites": [["Eu", "2e", 0.0893, 0.25, 0.2011], ["Os", "2e", 0.3792, 0.25, 0.6061], ["Ge", "2e", 0.4509, 0.25, 0.9028], ["Si", "2e", 0.8335, 0.25, 0.5038]], "relaxed_in": "r²SCAN", "starting_structure": "a guess, made by putting other elements into another crystal's structure, and relaxing or resizing it with learned potentials"}, "ground_state": {"method": "r²SCAN", "program": "dft", "energy_above_hull_meV_per_atom": 0}, "notes_on_the_results": {"notes": ["By their coarse meshes of k-points, the list's energies can be several meV off.", "Spins are opposed in all of the Eu–Eu pairs at 3.90 Å and in none at 4.14 Å. The spins form (101) layers 1.5 to 2.1 Å apart, two up and two down.", "This is the lowest state found from ten collinear starts. The list's distances and energies, per Eu, are from rougher runs with fewer k-points, on the structure relaxed from parallel spins. With the two compared states relaxed and with the full k-points, this state lies 19.8 meV per Eu below parallel spins. The list leaves out further states, from −11.4 up.", "Spin–orbit coupling takes the ground state's density of states at the Fermi level from 0.64 to 0.90 per eV per atom. So large a change may come from a sharp peak, and is then unreliable."]}}